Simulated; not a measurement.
{"formula": "CdGeN2", "space_group": "I-42d", "property": "point defect", "of": {"defect": "C on N's site"}, "method": {"name": "HSE06 supercell at one k-point, with the atoms held where r²SCAN left them after a search in PBEsol, and corrected for its size", "program": "VASP 6.6.1, with our DFT code for the band gap and the permittivities, and pydefect 0.10.1 for the correction"}, "notes": ["Charges from +3 to −1 were calculated, in a supercell of 64 atoms whose images lie 9.8 Å apart. There, at one mean-value k-point, away from Γ, VASP relaxed 16 defect structures with PBEsol, and then, with r²SCAN, the best at each charge that the defect held. A relaxation stops, often at its first step in the second functional, once it is predicted to gain under 4 meV more in the first or 8 meV in the second, and that gain is counted. One that runs out of steps may have up to 50 meV left. The size correction (after Kumagai and Oba) uses a static permittivity of 11.3 to 12.5 by axis.", "VASP then ran HSE06 on six of the defect's structures and on the perfect cell, with the atoms held. Those are the states that were stable in r²SCAN or might become so, and the hybrid hasn't tested any other charge. The valence-band top is the perfect cell's highest level, moved by r²SCAN's step from its k-point to the true top, and the gap of 2.0 eV is HSE06's by our DFT code.", "Only the nearest neighbours are listed, so longer bonds may be left out.", "The remaining notes are on the crystal's structure and ground state.", "The gap in r²SCAN is typically 20 to 30% too narrow, by our tests."], "caution": "Some of these results are doubtful; see the notes after them.", "structure": {"cell": {"a": 4.92, "c": 8.624}, "sites": [["Cd", "4a", 0, 0, 0], ["Ge", "4b", 0, 0, 0.5], ["N", "8d", 0.3186, 0.25, 0.125]], "relaxed_in": "r²SCAN", "starting_structure": "a calculated one from the Materials Project"}, "values": {"host_band_gap_eV": 2.02, "stable_charges": null, "transition_levels": [{"charges": "+3/+2", "above_valence_band_eV": 0.18, "below_conduction_band_eV": 1.84}, {"charges": "+2/0", "above_valence_band_eV": null, "below_conduction_band_eV": null}, {"charges": "0/-1", "above_valence_band_eV": 1.39, "below_conduction_band_eV": 0.63}]}, "ground_state": {"method": "r²SCAN", "program": "our DFT code", "energy_above_hull_meV_per_atom": 10, "magnetic_order": "none"}, "notes_on_the_results": {"notes": ["The study in r²SCAN has these doubts. The closed shell at a charge of +1 came out unstable beside a stable open one, from whose structure it wasn't started. So a lower form or spin of it may have been missed, and its energy and levels aren't settled. The hybrid ran only on its structures, so a level beside a charge of +1 isn't settled here either.", "As the Fermi level rises through the gap, the defect's charge seems to go from +3 to +2, then 0, then −1. (+3/+2) lies 0.18 eV above the valence-band top and 1.84 eV below the conduction-band bottom. (+2/0) isn't settled, and came out 0.30 eV above the valence-band top and 1.72 eV below the conduction-band bottom. It takes more than one electron at once (negative U), and there the charge +1 lies 0.84 eV higher. (0/−1) lies 1.39 eV above the valence-band top and 0.63 eV below the conduction-band bottom.", "Counting from the valence-band top, the study from r²SCAN's energies, in the same gap, has (+3/+2) at 0.15 eV; (+2/0) at 0.26 eV; (0/−1) at 1.48 eV. Not all of that study's levels are settled.", "At a charge of −1, it has 2 Ge at 1.88 Å and 2 Cd at 2.19 Å, where N had 2 Ge at 1.86 Å and 2 Cd at 2.27 Å. At a charge of 0, with one unpaired electron and 52% of the atoms' spin on one C, it has 2 Ge at 1.92 Å and 2 Cd at 2.26 Å, where N had 2 Ge at 1.86 Å and 2 Cd at 2.27 Å. At a charge of +2, with one unpaired electron and 56% of the atoms' spin on one C, one N and one Ge, it has 1 N at 1.24 Å and 1 Ge at 1.97 Å, where N had 2 Ge at 1.86 Å and 2 Cd at 2.27 Å (of which 2 Cd are now 2.51 to 2.92 Å away and 1 Ge is now 3.70 Å away), and lies 1.9 Å off the site, and one Ge atom has moved 0.8 Å off its site. At a charge of +3, it has 1 N at 1.29 Å, 1 Ge at 1.97 Å and 2 Cd at 2.34 to 2.42 Å, where N had 2 Ge at 1.86 Å and 2 Cd at 2.27 Å (of which 1 Ge is now 3.66 Å away), and lies 1.4 Å off the site.", "That near the valence-band top, and at so high a charge, (+3/+2) may not lie in the gap at all, given the error of the correction for the cell's size.", "The remaining notes are on the crystal's structure and ground state.", "The crystal lies 10 meV per atom above another structure of this formula, one from the Materials Project in space group Pna2_1."], "on_the_method": {"known_error": "Only two deep acceptors' levels were checked, which were 0.06 and 0.13 eV deeper than measured."}}, "run_times": {"this_property": ["Our DFT code, r²SCAN single point (8 atoms, 5×5×5 k-mesh): 8 s on 4 vCPUs (AMD EPYC).", "Our DFT code, HSE06 single point with band energies (8 atoms, 128 k-points, bands at 1 k-point): 18 s on 16 vCPUs (AMD EPYC).", "Our DFT code, r²SCAN single point with band energies (8 atoms, 6×6×6 k-mesh, bands at 4 k-points): 10 s on 4 vCPUs (AMD EPYC).", "Our DFT code, r²SCAN DFPT Γ-point phonons, permittivity and Born charges with their ground state (8 atoms, 200 k-points, 600-point k-mesh for the density and further k-points of its own for the field's response): 42 s on 16 vCPUs (AMD EPYC).", "pydefect, finite-size charge corrections, 26 runs: 2 to 3 s each on 4 vCPUs, summing to 66 s.", "Its runs, timed or not, include those on the perfect crystal, and the semilocal search for the defect's structures."]}}